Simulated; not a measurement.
{"formula": "ScMn4Ga8", "space_group": "I4/mmm", "property": "relaxed structure and formation energy", "method": {"name": "r²SCAN", "program": "dft", "known_error": "On magnetic metals in our tests, it missed measured formation enthalpies by 0.08 eV per atom and volumes by 2% on average. Its competing phases and elements may have used any of our builds. Put on one zero, their energies agreed within 0.13 meV per atom in nine of ten, but about one magnetic run in fifty ended in another state."}, "notes": ["A learned potential took the relaxation's first steps, and DFT finished it. No distortion of lower symmetry was looked for, except any that an order of spins or orbitals brings, so the crystal may be unstable against one.", "The hull is built from a list of measured and predicted phases of these elements, in the same method. Most of those were relaxed by a learned potential and then loosely by DFT, which in a few left the potential's cell as it was.", "In our tests the cohesive energies of 22 transition metals missed by 0.4 eV per atom on average, and a compound carries its elements' errors in proportion.", "The states at the Fermi level are averaged over about 0.1 eV.", "A label such as Ga1 counts that element's sites, in the structure's order.", "The formation energy is relative to hcp Sc (ferromagnetic in r²SCAN, unlike the real metal; the moments lower that metal by about 40 meV per Sc atom), antiferromagnetic δ-Mn (lower in r²SCAN than its usual form) and α-Ga.", "Our list of phases has no other structure of this formula, so none was compared.", "r²SCAN can give a metal moments that are too large, or that the real one lacks, and can choose the wrong order."], "caution": "Some of these results are doubtful; see the notes after them.", "structure": {"cell": {"a": 8.694, "c": 5.2}, "sites": [["Sc", "2a", 0, 0, 0], ["Mn", "8f", 0.25, 0.25, 0.25], ["Ga", "8i", 0.3276, 0, 0], ["Ga", "8j", 0.271, 0.5, 0]], "relaxed_in": "r²SCAN", "before_relaxation": {"source": "a calculated one from the Alexandria database", "space_group": "I4/mmm", "cell": {"a": 8.674, "c": 5.202}, "sites": [["Sc", "2a", 0, 0, 0], ["Mn", "8f", 0.25, 0.25, 0.25], ["Ga", "8i", 0.3251, 0, 0], ["Ga", "8j", 0.2746, 0.5, 0]]}}, "values": {"formation_energy_eV_per_atom": -0.251, "energy_above_hull_meV_per_atom": 58, "cohesive_energy_eV_per_atom": 3.3, "band_gap_eV": 0.0, "states_at_fermi_level_per_eV_per_atom": 0.46, "unenhanced_sommerfeld_coefficient_mJ_per_K2_per_mol_of_atoms": 1.08, "density_g_per_cm3": 6.95, "volume_Å3_per_atom": 15.11, "magnetic_order": "ferromagnetic", "kind_of_order_is_decided_in_this_method": false, "net_moment_μB_per_formula_unit": 10.11, "dimensions_of_bonding": 3, "is_polar": false, "nearest_neighbours_Å": {"Mn–Ga": 2.54, "Sc–Ga": 2.85}, "neighbours": {"Sc": "12 Ga (4 at 2.85 and 8 at 3.27 Å) and 8 Mn at 3.34 Å", "Mn": "8 Ga (4 at 2.54 and 4 at 2.62 Å), 2 Mn at 2.60 Å and 2 Sc at 3.34 Å [distorted icosahedron]", "Ga1": "4 Mn at 2.62 Å, 5 Ga (2 at 2.74, 2 at 2.79 and 1 at 3.00 Å) and 1 Sc at 2.85 Å", "Ga2": "4 Mn at 2.54 Å, 6 Ga (2 at 2.74, 2 at 2.79 and 2 at 2.82 Å) and 2 Sc at 3.27 Å [distorted icosahedron]"}, "lowest_mixture_of_other_formulas": [{"formula": "MnGa", "space_group": "P4/mmm", "share_of_atoms": 0.564, "formation_energy_eV_per_atom": -0.236, "structure_is_from": "the Materials Project"}, {"formula": "ScGa3", "space_group": "Pm-3m", "share_of_atoms": 0.308, "formation_energy_eV_per_atom": -0.513, "structure_is_from": "the Materials Project"}, {"formula": "MnGa4", "space_group": "Im-3m", "share_of_atoms": 0.128, "formation_energy_eV_per_atom": -0.14, "structure_is_from": "the Materials Project"}], "energy_above_that_mixture_meV_per_atom": 58}, "notes_on_the_results": {"notes": ["The relaxed crystal is itself among the listed phases, one built by analogy with a form of ScMn₄Al₈.", "The magnetic order is undecided, since the lowest states are too close to rank with confidence."]}, "run_times": {"relaxation_and_ground_state": ["The learned potential PET-OMat, first guess at the structure, which DFT may not use (13 atoms): 10 s on 4 vCPUs (AMD EPYC).", "r²SCAN single point, 3 runs (13 atoms): from 14 s (45 k-points, spin-polarised) to 22 s (256 k-points, spin-polarised, light settings) on 4 vCPUs (Intel Xeon), summing to 50 s.", "r²SCAN single point, 15 runs (spin-polarised): from 6 s (13 atoms, 256 k-points, light settings) to 1.9 min (52 atoms, 64 k-points, light settings) on 16 vCPUs, summing to 8.7 min.", "r²SCAN relaxation, 8 runs (spin-polarised): from 10 s (13 atoms, 180 k-points, 6 steps) to 6.2 min (26 atoms, 120 k-points, 8 steps) on 16 vCPUs, summing to 15 min.", "r²SCAN single point with band energies (13 atoms, 640 k-points, bands at 140 k-points, spin-polarised): 22 s on 16 vCPUs (AMD EPYC).", "Together these used 6.5 vCPU-hours."]}}